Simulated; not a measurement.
{"series": "Zn on Ge's site in different crystals", "what_changes": "the host, in order of its band gap", "about": "These values are gathered from the members' own records, and the series may have further members that aren't given here. A pair of members is compared in the methods that have both. The methods disagree on it if two put it in opposite orders, each by more than any stated margin, and it's otherwise too close to tell if one is within that margin. Signs are counted likewise. A percentage is null where the mean size is within the margin. Agreement between methods doesn't show that they're right.", "quantities": [{"quantity": "the acceptor level, at which it turns negative, in eV above the valence-band top", "methods_and_checks": ["Each member is one guest atom in a supercell at one k-point, corrected for the cell's size, and usually by a larger cell in r²SCAN, which in narrow gaps has four. With VASP its structures were searched for in PBEsol and relaxed in r²SCAN, with rVV10 where that is named. The hybrids HSE06 and DD-RSH-CAM, in our DFT code, start mainly from those and from each other's, and r²SCAN's levels are set against HSE06's band edges, so the three aren't independent. Spin–orbit coupling is left out. Where an element has several sites, members may be on different ones. A value that isn't settled is left out, and the members' own records have further doubts. On 104 measured levels r²SCAN was 14% of the gap off on average, which passed our mark. It missed on 3d metals on a site and in Ge. On 105 measured levels HSE06 was 13% of the gap off on average, which passed our mark. It missed on 3d metals on a site, on interstitials and in Ge. On 98 measured levels DD-RSH-CAM was 16% of the gap off on average, which passed our mark. It missed on 3d metals on a site, on interstitials, in Ge, on single acceptors, on interstitial hydrogen and on 3d metals. The tests of the method as it's run here weren't blind: the calculation, and our rules for which values count, were refined after results on those cases had been seen, though nothing was fitted to them. In earlier blind tests against measurement, all three passed our mark on hydrogen and missed it on single donors, and r²SCAN passed it on 3d metals and missed it on single acceptors. A level in the gap is never negative, so the tally of signs says nothing here."], "members": [{"member": "Ge (Fd-3m)", "note": "A spread carrier makes it less sure in HSE06 and DD-RSH-CAM. It isn't settled in r²SCAN.", "HSE06": 0.21, "DD-RSH-CAM": 0.25}, {"member": "GeTe (R3m)", "note": "None is counted, though there may be one, in each method."}, {"member": "GeSi3 (P-4m2)", "note": "A spread carrier makes it less sure in HSE06 and DD-RSH-CAM. It isn't settled in r²SCAN.", "HSE06": 0.25, "DD-RSH-CAM": 0.29}, {"member": "GeSi (F-43m)", "note": "It is probably shallower than is given in r²SCAN. A spread carrier makes it less sure in HSE06 and DD-RSH-CAM.", "r²SCAN": 0.21, "HSE06": 0.27, "DD-RSH-CAM": 0.33}, {"member": "GeSe (Pnma)", "note": "It is (0/−2) in each method.", "r²SCAN+rVV10": 1.16, "HSE06": 1.26, "DD-RSH-CAM": 1.23}, {"member": "Ge4Se3S (P-1)", "note": "It is (0/−2) in each method.", "r²SCAN+rVV10": 1.17, "HSE06": 1.29, "DD-RSH-CAM": 1.24}, {"member": "GeSe2 (I-42d)", "note": "It is (0/−2) in each method.", "r²SCAN+rVV10": 0.96, "HSE06": 1.11, "DD-RSH-CAM": 1.3}, {"member": "GeO2 (P4_2/mnm)", "note": "It is (0/−2) in DD-RSH-CAM. It isn't settled in r²SCAN. It was also given starting structures that our other runs suggested, which other members may have lacked.", "HSE06": 0.34, "DD-RSH-CAM": 1.9}], "agreement": {"margin": 0.05, "all methods": {"on_each_member's_sign": {"agree": 7, "disagree": 0}, "on_each_pair's_order": {"agree": 13, "disagree": 5, "too_close_to_tell": 3}}, "DD-RSH-CAM against HSE06": {"on_each_member's_sign": {"agree": 7, "disagree": 0}, "on_each_pair's_order": {"agree": 13, "disagree": 5, "too_close_to_tell": 3}, "mean_difference": 0.259, "mean_absolute_difference_as_percent_of_the_mean_size": 41.6, "mean_absolute_difference_in_changes_between_members_as_percent_of_their_mean_size": 86.7}, "r²SCAN+rVV10 against HSE06": {"on_each_member's_sign": {"agree": 3, "disagree": 0}, "on_each_pair's_order": {"agree": 2, "disagree": 0, "too_close_to_tell": 1}, "mean_difference": -0.123, "mean_absolute_difference_as_percent_of_the_mean_size": 10.1, "mean_absolute_difference_in_changes_between_members_as_percent_of_their_mean_size": 27.8}}}, {"quantity": "formation energy from the elements at 0 K, with the Fermi level in mid-gap, in eV", "methods_and_checks": ["The guest comes from its element at 0 K, and any atom that it replaces returns to its own, so no compound limits their chemical potentials. The Fermi level is in the middle of HSE06's gap, and each method has its own lowest charge there. The elements have r²SCAN's structures and magnetic orders in each method, but for weak moments and moves worth under 0.05 eV, and any change that r²SCAN found in a larger supercell is added in each. Unless it's noted otherwise, the r²SCAN and rev-vdW-DF2 values are VASP's, shifted by our DFT code's difference from it on single points in r²SCAN. The HSE06 value comes from the same code and supercells as its levels, with no dispersion forces. The rev-vdW-DF2 value comes from single points in VASP on r²SCAN's structures and spins, at each charge within 0.5 eV of the lowest in r²SCAN. HSE06's and rev-vdW-DF2's formation energies haven't been checked against measurements."], "members": [{"member": "Ge (Fd-3m)", "r²SCAN": 0.69, "HSE06": 0.91, "rev-vdW-DF2": 0.59}, {"member": "GeTe (R3m)", "r²SCAN+rVV10": -0.37, "HSE06": -0.49, "rev-vdW-DF2": -0.04}, {"member": "GeSi3 (P-4m2)", "note": "The charge in mid-gap is −2 in r²SCAN, −1 in HSE06, −2 in rev-vdW-DF2.", "r²SCAN": 1.96, "HSE06": 1.96, "rev-vdW-DF2": 1.76}, {"member": "GeSi (F-43m)", "note": "The charge in mid-gap is −2 in r²SCAN, −1 in HSE06, −2 in rev-vdW-DF2.", "r²SCAN": 1.51, "HSE06": 1.66, "rev-vdW-DF2": 1.32}, {"member": "GeSe (Pnma)", "r²SCAN+rVV10": -0.41, "HSE06": -0.56, "rev-vdW-DF2": -0.09}, {"member": "Ge4Se3S (P-1)", "r²SCAN+rVV10": -0.43, "HSE06": -0.57, "rev-vdW-DF2": -0.08}, {"member": "GeSe2 (I-42d)", "r²SCAN+rVV10": 0.33, "HSE06": 0.4, "rev-vdW-DF2": 0.54}, {"member": "GeO2 (P4_2/mnm)", "note": "The shift of VASP's values is 0.23 eV downwards. It was also given starting structures that our other runs suggested, which other members may have lacked.", "r²SCAN": 3.51, "HSE06": 3.47, "rev-vdW-DF2": 3.75}], "agreement": {"margin": 0.1, "all methods": {"on_each_member's_sign": {"agree": 5, "disagree": 0, "too_close_to_tell": 3}, "on_each_pair's_order": {"agree": 24, "disagree": 0, "too_close_to_tell": 4}}, "rev-vdW-DF2 against HSE06": {"on_each_member's_sign": {"agree": 5, "disagree": 0, "too_close_to_tell": 3}, "on_each_pair's_order": {"agree": 24, "disagree": 0, "too_close_to_tell": 4}, "mean_difference": 0.121, "mean_absolute_difference_as_percent_of_the_mean_size": 26.8, "mean_absolute_difference_in_changes_between_members_as_percent_of_their_mean_size": 24.8}, "r²SCAN against HSE06": {"on_each_member's_sign": {"agree": 4, "disagree": 0}, "on_each_pair's_order": {"agree": 6, "disagree": 0}, "mean_difference": -0.0825, "mean_absolute_difference_as_percent_of_the_mean_size": 5.1, "mean_absolute_difference_in_changes_between_members_as_percent_of_their_mean_size": 11.7}, "r²SCAN+rVV10 against HSE06": {"on_each_member's_sign": {"agree": 4, "disagree": 0}, "on_each_pair's_order": {"agree": 3, "disagree": 0, "too_close_to_tell": 3}, "mean_difference": 0.085, "mean_absolute_difference_as_percent_of_the_mean_size": 23.8, "mean_absolute_difference_in_changes_between_members_as_percent_of_their_mean_size": 22.8}}}]}